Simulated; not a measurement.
{"formula": "Mg6MnO8", "space_group": "Fm-3m", "property": "effective masses", "method": {"name": "r²SCAN+U without spin–orbit coupling or phonons, as the bare bands' conductivity masses, averaged over each edge's carriers at 300 K", "program": "The DFT code and BoltzTraP2 26.3.1"}, "notes": ["The distance to the next band is the least at one k-point, among the states within 0.1 eV of the edge.", "The masses are averaged over magnetic domains.", "The moments are held in their order, which a real crystal may have lost at 300 K. Another order, even of nearly the same energy, can halve or double a heavy mass.", "These masses can depend strongly on the U, and with the same U two codes differed by a quarter in one of our tests. Real carriers in such a crystal may hop as small polarons, which are left out.", "The remaining notes are on the crystal's structure and ground state.", "In our tests on oxides, the gap in r²SCAN with a U missed measured ones by 0.5 eV on average, and was about as often too wide as too narrow.", "r²SCAN+U can choose the wrong magnetic order, or give one to a crystal that really has none."], "caution": "Some of these results are doubtful; see the notes after them.", "values": {"electron_mass_mₑ": 2.2, "electron_density_of_states_mass_mₑ": 4.4, "effective_density_of_conduction_states_at_300_K_per_cm3": 2.3e+20, "distance_to_the_next_conduction_band_of_its_spin_eV": 0.3, "hole_mass_mₑ": 4.4, "hole_density_of_states_mass_mₑ": 13, "effective_density_of_valence_states_at_300_K_per_cm3": 1.1e+21, "distance_to_the_next_valence_band_of_its_spin_eV": 0.0}, "structure": {"cell": {"a": 8.367}, "sites": [["Mg", "24d", 0, 0.25, 0.25], ["Mn", "4a", 0, 0, 0], ["O", "8c", 0.25, 0.25, 0.25], ["O", "24e", 0.2287, 0, 0]], "relaxed_in": "r²SCAN+U (U = 1.7 eV on Mn)", "starting_structure": "a calculated one from the Open Quantum Materials Database"}, "ground_state": {"method": "r²SCAN+U", "program": "dft", "energy_above_hull_meV_per_atom": 0, "magnetic_order": "antiferromagnetic"}, "notes_on_the_results": {"notes": ["The magnetic cell is twice as large as the crystal's primitive cell. That folds the bands, so the next band can be the same one, brought from another wavevector."], "on_the_method": {"known_error": "We have no test on magnets or on bands as narrow as its holes', whose masses depend strongly on the functional and the U, and whose real carriers often hop as small polarons."}}, "run_times": {"this_property": ["r²SCAN+U single point with band energies, 7 runs (30 atoms, 256 k-points, spin-polarised): from 30 s (bands at 15 k-points) to 1.8 min (bands at 320 k-points) on 16 vCPUs, summing to 7.6 min.", "BoltzTraP2, band interpolation and Boltzmann transport (30 atoms, 20 bands, 344 irreducible k-points): 18 s on 4 vCPUs (AMD EPYC).", "Together these used 2.0 vCPU-hours."]}}